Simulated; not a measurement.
{"material": "amorphous Ho₂O₃ on InP", "family": "amorphous insulators on silicon, germanium and other cubic channels", "design": {"channel": "InP", "host": "Ho", "guest": null, "share": 0.4, "nitrogen": 0}, "what": "one periodic stack of amorphous Ho₂O₃ and InP(001), with two interfaces", "formula": "Ho54In48O93P40", "method": "A stack is periodic, with two abrupt interfaces on InP(001), and has no native oxide, interlayer, hydrogen or fixed charge. Both of the channel's faces end in In. The insulator has just enough extra anions to take the electrons of the faces' cut bonds. The insulator was melted and quenched between the faces by the learned potential PET-MAD, with every mass set to 25 u, under restraints that keep the channel whole, its back bonds free of anions, the anions apart and the film unpolarised. Then r²SCAN relaxed it for up to about eight steps at one k-point, with the channel's inner planes held, and lined up the two sides by the potentials at their atoms. The insulator's edges are medians over 6 cells of the glass alone, which PET-MAD quenched and r²SCAN relaxed. They are from PBE0 with 1/ε∞ of exact exchange, in one snapshot of PET-MAD's zero-point and 300 K vibrations. The channel's edges are HSE06's at r²SCAN's lattice, with the valence edge raised as spin–orbit coupling raises r²SCAN's. The code is our DFT code, but for the channel's lattice and spin–orbit shift and the glass's ε∞, which are VASP's.", "check_against_measurements": {"summary": "This method failed its check, against internal photoemission from one group on 12 channels and photoemission from seven groups on silicon. Between channels, a change in the insulator's conduction edge over the channel's valence edge was 0.68 eV off (root mean square), where 0.5 was allowed and predicting no change gives 0.70. A change of insulator was 0.69 eV off for electrons, against 0.64, and 0.87 for holes, against 0.92. Without silica, both were about twice as far off as predicting no change. Against internal photoemission, the conduction edges of insulators other than silica lay 0.5 eV too low on silicon, on average, and 0.5 eV too high on germanium. Barriers for holes were 0.7 eV too high on average, and Al₂O₃'s and HfO₂'s on silicon 0.9 to 2.3 eV too high. Nine of the alloy channels weren't compared, SiGe among them. The channel's gap, which the barrier for electrons subtracts, is unchecked, as are the density, the permittivity and the bonds.", "properties": {}}, "known_limit": "Where our DFT code holds a lanthanide's 4f shell in the core, it uses pslibrary's PAW files with an added f projector. That projector was set by agreement with VASP, so a repeat in VASP isn't wholly independent.", "caveats": ["The potential feels no long-range field, and it sets where the ions near the interface end up, and so the interface's dipole. Melting eight pairs again in r²SCAN moved their mean barriers by up to 0.7 eV, and the standard errors leave that out.", "A stack has a gap if r²SCAN gives it over 0.3 eV at its one k-point. The others are averaged in, and the mean is unsound if they are the majority.", "The learned potential treated Ho as Y. DFT has Ho with its 4f shell in the core, so the edges leave out any 4f levels.", "By our own rule, a cell is partly crystallised if its cations' strongest Bragg peak is over half a perfect crystal's. Glassy ones have 0.15 to 0.4 of it, and some lie between.", "The hybrid's gaps of these glasses can miss those of real films by about 2 eV either way. Silica's is 9.9 eV against a measured 8.9 (Afanas'ev and Stesmans, 2000)."], "this_stack": {"electron_barrier_ev": 2.036, "hole_barrier_ev": 1.879, "r2scan_gap_at_one_k_point_ev": 1.643}, "mean_of_all_stacks": {"electron_barrier_ev": 1.942, "hole_barrier_ev": 1.973, "percent_with_a_gap": 100.0}, "partly_crystallised": false, "strongest_bragg_peak_of_the_cations": 0.335, "mean_atom_of_the_channel_faces": {"bonds_to_insulator_anions": 2.25, "bonds_to_insulator_cations": 0.125, "bonds_along_the_face": 0.0, "share_with_under_four_bonds": 0.0}, "largest_force_left_ev_angstrom": 0.112, "quench_ps": 13.8, "structure_from_learned_potential": {"lattice_angstrom": [[11.81, 0.0, 0.0], [0.0, 11.81, 0.0], [0.0, 0.0, 33.343]], "sites_fractional": [["In", 0.016, 0.9958, 0.4432], ["In", 0.2643, 0.2625, 0.4406], ["In", 0.019, 0.5251, 0.4384], ["In", 0.2443, 0.7863, 0.4451], ["In", 0.5094, 0.0084, 0.4566], ["In", 0.7502, 0.2293, 0.4452], ["In", 0.4812, 0.4759, 0.449], ["In", 0.7802, 0.7641, 0.454], ["P", 0.1328, 0.3812, 0.3971], ["P", 0.3867, 0.1235, 0.4024], ["P", 0.1279, 0.8826, 0.3911], ["P", 0.3772, 0.6335, 0.4065], ["P", 0.6229, 0.3698, 0.4037], ["P", 0.8809, 0.1237, 0.3978], ["P", 0.6292, 0.8749, 0.4056], ["P", 0.87, 0.6308, 0.4005], ["In", 0.0016, 0.2521, 0.3544], ["In", 0.2599, 0.0094, 0.3531], ["In", 0.9982, 0.75, 0.353], ["In", 0.2594, 0.5105, 0.3551], ["In", 0.5027, 0.2502, 0.3548], ["In", 0.7467, 0.9978, 0.3565], ["In", 0.5058, 0.7546, 0.3581], ["In", 0.7459, 0.4981, 0.3561], ["P", 0.125, 0.125, 0.3099], ["P", 0.375, 0.375, 0.3099], ["P", 0.125, 0.625, 0.3099], ["P", 0.375, 0.875, 0.3099], ["P", 0.625, 0.125, 0.3099], ["P", 0.875, 0.375, 0.3099], ["P", 0.625, 0.625, 0.3099], ["P", 0.875, 0.875, 0.3099], ["In", 0.0, 0.0, 0.2656], ["In", 0.25, 0.25, 0.2656], ["In", 0.0, 0.5, 0.2656], ["In", 0.25, 0.75, 0.2656], ["In", 0.5, 0.0, 0.2656], ["In", 0.75, 0.25, 0.2656], ["In", 0.5, 0.5, 0.2656], ["In", 0.75, 0.75, 0.2656], ["P", 0.125, 0.375, 0.2214], ["P", 0.375, 0.125, 0.2214], ["P", 0.125, 0.875, 0.2214], ["P", 0.375, 0.625, 0.2214], ["P", 0.625, 0.375, 0.2214], ["P", 0.875, 0.125, 0.2214], ["P", 0.625, 0.875, 0.2214], ["P", 0.875, 0.625, 0.2214], ["In", 0.0, 0.25, 0.1771], ["In", 0.25, 0.0, 0.1771], ["In", 0.0, 0.75, 0.1771], ["In", 0.25, 0.5, 0.1771], ["In", 0.5, 0.25, 0.1771], ["In", 0.75, 0.0, 0.1771], ["In", 0.5, 0.75, 0.1771], ["In", 0.75, 0.5, 0.1771], ["P", 0.125, 0.125, 0.1328], ["P", 0.375, 0.375, 0.1328], ["P", 0.125, 0.625, 0.1328], ["P", 0.375, 0.875, 0.1328], ["P", 0.625, 0.125, 0.1328], ["P", 0.875, 0.375, 0.1328], ["P", 0.625, 0.625, 0.1328], ["P", 0.875, 0.875, 0.1328], ["In", 0.9983, 0.9999, 0.0884], ["In", 0.2469, 0.2536, 0.0877], ["In", 0.9986, 0.502, 0.086], ["In", 0.2484, 0.7523, 0.0911], ["In", 0.4999, 0.9996, 0.0897], ["In", 0.7512, 0.2519, 0.0862], ["In", 0.5087, 0.4901, 0.0892], ["In", 0.7522, 0.7537, 0.0874], ["P", 0.1187, 0.3704, 0.0396], ["P", 0.3845, 0.1325, 0.0459], ["P", 0.1368, 0.884, 0.0472], ["P", 0.3666, 0.6117, 0.0519], ["P", 0.6382, 0.3855, 0.0374], ["P", 0.8789, 0.1256, 0.0408], ["P", 0.6248, 0.8827, 0.0425], ["P", 0.8924, 0.6486, 0.0415], ["In", 0.0167, 0.2301, 0.9916], ["In", 0.2497, 0.0218, 0.0031], ["In", 0.0424, 0.7638, 0.9948], ["In", 0.2468, 0.5061, 0.0005], ["In", 0.5141, 0.244, 0.9983], ["In", 0.742, 0.0232, 0.9954], ["In", 0.5048, 0.7236, 0.0141], ["In", 0.7632, 0.5425, 0.9959], ["O", 0.5222, 0.3095, 0.5653], ["Ho", 0.0616, 0.9966, 0.6924], ["Ho", 0.3159, 0.1042, 0.8395], ["O", 0.9291, 0.2372, 0.9367], ["Ho", 0.1903, 0.7144, 0.6765], ["O", 0.8306, 0.7362, 0.7193], ["O", 0.4957, 0.9252, 0.9013], ["O", 0.3305, 0.3852, 0.7158], ["Ho", 0.51, 0.1032, 0.7613], ["O", 0.2539, 0.9227, 0.9532], ["O", 0.1927, 0.0811, 0.7882], ["O", 0.1807, 0.9985, 0.6387], ["O", 0.641, 0.451, 0.9113], ["O", 0.7259, 0.7359, 0.8901], ["Ho", 0.5221, 0.2304, 0.6364], ["Ho", 0.9988, 0.7649, 0.7506], ["O", 0.405, 0.5132, 0.7854], ["O", 0.4102, 0.0955, 0.6364], ["Ho", 0.3562, 0.4811, 0.6579], ["Ho", 0.851, 0.4548, 0.5236], ["O", 0.9723, 0.1151, 0.4875], ["O", 0.4096, 0.9844, 0.7277], ["Ho", 0.6172, 0.177, 0.5311], ["O", 0.6961, 0.9921, 0.6799], ["O", 0.552, 0.5494, 0.4989], ["O", 0.6667, 0.0904, 0.4742], ["O", 0.4455, 0.2103, 0.8693], ["Ho", 0.0277, 0.0165, 0.8059], ["Ho", 0.0029, 0.4924, 0.8011], ["O", 0.6147, 0.2706, 0.7955], ["Ho", 0.346, 0.9516, 0.6681], ["O", 0.9555, 0.5368, 0.649], ["O", 0.4395, 0.9899, 0.8094], ["O", 0.3886, 0.7561, 0.7971], ["O", 0.357, 0.3213, 0.6254], ["O", 0.203, 0.8712, 0.712], ["Ho", 0.0837, 0.554, 0.9146], ["Ho", 0.496, 0.7266, 0.5059], ["Ho", 0.7607, 0.9874, 0.621], ["Ho", 0.5428, 0.7248, 0.6354], ["O", 0.1193, 0.8449, 0.7934], ["O", 0.8797, 0.2718, 0.6878], ["Ho", 0.5612, 0.5033, 0.5651], ["O", 0.9598, 0.1086, 0.5687], ["Ho", 0.5487, 0.8545, 0.8338], ["O", 0.1687, 0.5806, 0.8123], ["O", 0.1733, 0.1447, 0.6972], ["Ho", 0.6056, 0.8009, 0.9309], ["O", 0.7377, 0.7837, 0.6219], ["O", 0.2135, 0.1377, 0.5669], ["O", 0.1081, 0.3855, 0.7557], ["O", 0.0215, 0.4295, 0.4911], ["O", 0.7047, 0.0418, 0.5607], ["Ho", 0.0583, 0.2325, 0.5298], ["O", 0.3601, 0.788, 0.6337], ["Ho", 0.2591, 0.7114, 0.5803], ["Ho", 0.7013, 0.8731, 0.729], ["O", 0.4757, 0.6999, 0.8789], ["O", 0.1931, 0.3791, 0.5523], ["O", 0.3383, 0.6259, 0.7064], ["O", 0.749, 0.3039, 0.5025], ["O", 0.1507, 0.3865, 0.9151], ["O", 0.7102, 0.507, 0.8303], ["Ho", 0.9798, 0.4183, 0.7016], ["Ho", 0.2257, 0.1884, 0.6336], ["O", 0.6282, 0.6402, 0.9751], ["O", 0.027, 0.81, 0.6543], ["Ho", 0.3402, 0.2662, 0.5415], ["Ho", 0.241, 0.5255, 0.7517], ["O", 0.4373, 0.7331, 0.9572], ["O", 0.4341, 0.1982, 0.9478], ["O", 0.9999, 0.9228, 0.8645], ["O", 0.5563, 0.7046, 0.567], ["Ho", 0.2261, 0.2385, 0.7471], ["O", 0.4421, 0.1085, 0.5134], ["O", 0.3869, 0.8774, 0.4811], ["O", 0.6617, 0.1659, 0.9675], ["O", 0.9994, 0.8761, 0.9503], ["O", 0.127, 0.6534, 0.4673], ["O", 0.5661, 0.7761, 0.6977], ["O", 0.958, 0.9547, 0.7475], ["Ho", 0.3234, 0.3106, 0.9121], ["Ho", 0.0284, 0.7643, 0.5149], ["Ho", 0.0846, 0.7471, 0.8455], ["O", 0.7367, 0.5387, 0.5664], ["Ho", 0.3489, 0.6032, 0.8396], ["O", 0.2451, 0.9389, 0.8683], ["O", 0.6699, 0.798, 0.5014], ["Ho", 0.3358, 0.8195, 0.909], ["O", 0.6366, 0.7661, 0.7819], ["Ho", 0.8726, 0.8499, 0.9039], ["O", 0.5619, 0.2387, 0.7043], ["Ho", 0.0756, 0.4699, 0.6007], ["O", 0.8822, 0.4814, 0.7515], ["O", 0.8474, 0.479, 0.9464], ["O", 0.509, 0.5435, 0.629], ["O", 0.0787, 0.3151, 0.6388], ["O", 0.7153, 0.1832, 0.6319], ["Ho", 0.0248, 0.2755, 0.8819], ["O", 0.3834, 0.2276, 0.7799], ["O", 0.1741, 0.8639, 0.5584], ["O", 0.6929, 0.2362, 0.88], ["O", 0.9425, 0.3579, 0.5695], ["O", 0.6034, 0.5289, 0.7412], ["Ho", 0.5643, 0.1007, 0.9034], ["O", 0.9074, 0.8632, 0.5598], ["Ho", 0.2649, 0.0044, 0.5178], ["O", 0.1829, 0.1717, 0.8817], ["O", 0.1363, 0.1208, 0.9708], ["O", 0.9583, 0.6815, 0.8927], ["Ho", 0.8488, 0.0105, 0.5203], ["O", 0.4151, 0.4546, 0.8772], ["Ho", 0.7514, 0.7251, 0.555], ["O", 0.3468, 0.3861, 0.4801], ["O", 0.096, 0.6237, 0.7221], ["Ho", 0.7344, 0.1645, 0.7013], ["O", 0.1046, 0.62, 0.5547], ["Ho", 0.2917, 0.903, 0.7721], ["O", 0.3376, 0.638, 0.5291], ["O", 0.7361, 0.9282, 0.9446], ["Ho", 0.5791, 0.37, 0.8518], ["O", 0.2191, 0.5779, 0.6289], ["O", 0.8714, 0.6517, 0.5069], ["Ho", 0.8802, 0.7022, 0.657], ["Ho", 0.5015, 0.3744, 0.7513], ["O", 0.9297, 0.042, 0.6448], ["O", 0.9635, 0.448, 0.8642], ["Ho", 0.7995, 0.5634, 0.8837], ["O", 0.1272, 0.6176, 0.9748], ["Ho", 0.1259, 0.0035, 0.9146], ["O", 0.1423, 0.9062, 0.4813], ["O", 0.6648, 0.0043, 0.8515], ["Ho", 0.7492, 0.5943, 0.7733], ["Ho", 0.0486, 0.9565, 0.5966], ["Ho", 0.7443, 0.1434, 0.8212], ["O", 0.9388, 0.6711, 0.8032], ["Ho", 0.4891, 0.6735, 0.7462], ["Ho", 0.9077, 0.2311, 0.622], ["O", 0.9047, 0.8796, 0.4732], ["O", 0.2165, 0.6741, 0.8871], ["O", 0.3697, 0.4459, 0.9618], ["O", 0.6963, 0.0585, 0.7602], ["Ho", 0.49, 0.5532, 0.9281], ["Ho", 0.756, 0.3102, 0.9352], ["O", 0.9326, 0.1654, 0.8317], ["O", 0.2143, 0.1797, 0.4918], ["Ho", 0.2031, 0.5168, 0.5084]]}, "structure_after_r2scan": {"lattice_angstrom": [[11.81, 0.0, 0.0], [0.0, 11.81, 0.0], [0.0, 0.0, 33.343]], "sites_fractional": [["In", 0.009, 0.9898, 0.4449], ["In", 0.2546, 0.2569, 0.4426], ["In", 0.0111, 0.5214, 0.4393], ["In", 0.2359, 0.7806, 0.4468], ["In", 0.4962, 0.0014, 0.4569], ["In", 0.7392, 0.2232, 0.446], ["In", 0.4685, 0.4694, 0.4501], ["In", 0.773, 0.7567, 0.4551], ["P", 0.1272, 0.378, 0.3978], ["P", 0.38, 0.1213, 0.4031], ["P", 0.1238, 0.8802, 0.392], ["P", 0.3716, 0.63, 0.407], ["P", 0.6167, 0.3682, 0.4045], ["P", 0.8758, 0.1214, 0.3991], ["P", 0.6249, 0.8732, 0.4062], ["P", 0.865, 0.6283, 0.4003], ["In", 0.9976, 0.2484, 0.355], ["In", 0.2562, 0.0059, 0.3537], ["In", 0.9958, 0.7473, 0.3537], ["In", 0.2559, 0.5064, 0.356], ["In", 0.4993, 0.2469, 0.3556], ["In", 0.7436, 0.9953, 0.3573], ["In", 0.5036, 0.7515, 0.3591], ["In", 0.742, 0.4948, 0.3565], ["P", 0.125, 0.125, 0.3099], ["P", 0.375, 0.375, 0.3099], ["P", 0.125, 0.625, 0.3099], ["P", 0.375, 0.875, 0.3099], ["P", 0.625, 0.125, 0.3099], ["P", 0.875, 0.375, 0.3099], ["P", 0.625, 0.625, 0.3099], ["P", 0.875, 0.875, 0.3099], ["In", 0.0, 0.0, 0.2656], ["In", 0.25, 0.25, 0.2656], ["In", 0.0, 0.5, 0.2656], ["In", 0.25, 0.75, 0.2656], ["In", 0.5, 0.0, 0.2656], ["In", 0.75, 0.25, 0.2656], ["In", 0.5, 0.5, 0.2656], ["In", 0.75, 0.75, 0.2656], ["P", 0.125, 0.375, 0.2214], ["P", 0.375, 0.125, 0.2214], ["P", 0.125, 0.875, 0.2214], ["P", 0.375, 0.625, 0.2214], ["P", 0.625, 0.375, 0.2214], ["P", 0.875, 0.125, 0.2214], ["P", 0.625, 0.875, 0.2214], ["P", 0.875, 0.625, 0.2214], ["In", 0.0, 0.25, 0.1771], ["In", 0.25, 0.0, 0.1771], ["In", 0.0, 0.75, 0.1771], ["In", 0.25, 0.5, 0.1771], ["In", 0.5, 0.25, 0.1771], ["In", 0.75, 0.0, 0.1771], ["In", 0.5, 0.75, 0.1771], ["In", 0.75, 0.5, 0.1771], ["P", 0.125, 0.125, 0.1328], ["P", 0.375, 0.375, 0.1328], ["P", 0.125, 0.625, 0.1328], ["P", 0.375, 0.875, 0.1328], ["P", 0.625, 0.125, 0.1328], ["P", 0.875, 0.375, 0.1328], ["P", 0.625, 0.625, 0.1328], ["P", 0.875, 0.875, 0.1328], ["In", 0.9986, 0.9987, 0.0874], ["In", 0.2475, 0.2516, 0.0865], ["In", 0.0002, 0.4986, 0.0848], ["In", 0.2493, 0.7514, 0.0906], ["In", 0.5003, 0.9976, 0.0886], ["In", 0.7522, 0.2497, 0.0853], ["In", 0.5086, 0.4891, 0.0886], ["In", 0.7531, 0.752, 0.0864], ["P", 0.1179, 0.3646, 0.0367], ["P", 0.3799, 0.1252, 0.0435], ["P", 0.1334, 0.8776, 0.0456], ["P", 0.365, 0.6092, 0.0504], ["P", 0.6349, 0.3801, 0.0365], ["P", 0.8765, 0.1206, 0.0387], ["P", 0.6227, 0.8775, 0.0409], ["P", 0.8888, 0.6408, 0.0396], ["In", 0.0104, 0.2228, 0.9875], ["In", 0.2412, 0.0157, 0.0001], ["In", 0.0404, 0.7507, 0.9938], ["In", 0.2465, 0.5039, 0.9986], ["In", 0.515, 0.2332, 0.9972], ["In", 0.7393, 0.0146, 0.9928], ["In", 0.5042, 0.717, 0.011], ["In", 0.7574, 0.5324, 0.9936], ["O", 0.5131, 0.2991, 0.5658], ["Ho", 0.0503, 0.9904, 0.6932], ["Ho", 0.2946, 0.0885, 0.8375], ["O", 0.9176, 0.2303, 0.9332], ["Ho", 0.1752, 0.7018, 0.6765], ["O", 0.8174, 0.731, 0.7191], ["O", 0.488, 0.9165, 0.8986], ["O", 0.315, 0.3736, 0.7139], ["Ho", 0.4924, 0.0903, 0.76], ["O", 0.2502, 0.9158, 0.9504], ["O", 0.182, 0.0686, 0.7841], ["O", 0.1679, 0.9901, 0.6387], ["O", 0.637, 0.4443, 0.9079], ["O", 0.7236, 0.7191, 0.8908], ["Ho", 0.507, 0.2195, 0.6354], ["Ho", 0.986, 0.7602, 0.7509], ["O", 0.3915, 0.503, 0.7823], ["O", 0.3931, 0.0868, 0.6364], ["Ho", 0.3415, 0.4694, 0.6563], ["Ho", 0.843, 0.4417, 0.5237], ["O", 0.9638, 0.1085, 0.4893], ["O", 0.3986, 0.9713, 0.7251], ["Ho", 0.6063, 0.1652, 0.5318], ["O", 0.6789, 0.9776, 0.6776], ["O", 0.5369, 0.5407, 0.5004], ["O", 0.6475, 0.09, 0.4732], ["O", 0.4192, 0.1947, 0.8669], ["Ho", 0.0199, 0.0093, 0.8072], ["Ho", 0.9917, 0.4876, 0.7988], ["O", 0.5999, 0.2642, 0.7931], ["Ho", 0.3313, 0.9385, 0.6663], ["O", 0.9441, 0.5252, 0.6497], ["O", 0.4174, 0.9781, 0.8063], ["O", 0.3751, 0.745, 0.7945], ["O", 0.343, 0.3104, 0.6227], ["O", 0.1904, 0.8619, 0.7094], ["Ho", 0.0855, 0.5393, 0.9107], ["Ho", 0.4845, 0.7164, 0.508], ["Ho", 0.75, 0.9732, 0.6205], ["Ho", 0.5289, 0.711, 0.6344], ["O", 0.1093, 0.8363, 0.7921], ["O", 0.8624, 0.2593, 0.6865], ["Ho", 0.5541, 0.4913, 0.5652], ["O", 0.9528, 0.0937, 0.5703], ["Ho", 0.5284, 0.8469, 0.8307], ["O", 0.1593, 0.5699, 0.8106], ["O", 0.1573, 0.1385, 0.6963], ["Ho", 0.6027, 0.7967, 0.9281], ["O", 0.7289, 0.7698, 0.6214], ["O", 0.2032, 0.1308, 0.5674], ["O", 0.0937, 0.3772, 0.7536], ["O", 0.0115, 0.4247, 0.4915], ["O", 0.6972, 0.0293, 0.5596], ["Ho", 0.0513, 0.2199, 0.5321], ["O", 0.3503, 0.7772, 0.6318], ["Ho", 0.2431, 0.7, 0.5809], ["Ho", 0.6813, 0.8607, 0.7272], ["O", 0.4674, 0.6936, 0.875], ["O", 0.1802, 0.3705, 0.5528], ["O", 0.3246, 0.6134, 0.7044], ["O", 0.7382, 0.2952, 0.5039], ["O", 0.1483, 0.3674, 0.9058], ["O", 0.7064, 0.4994, 0.8284], ["Ho", 0.963, 0.403, 0.7008], ["Ho", 0.2128, 0.1774, 0.6336], ["O", 0.6241, 0.6326, 0.972], ["O", 0.014, 0.7964, 0.6524], ["Ho", 0.3297, 0.2584, 0.5438], ["Ho", 0.2281, 0.5143, 0.7499], ["O", 0.4369, 0.7274, 0.9542], ["O", 0.4393, 0.2089, 0.944], ["O", 0.9897, 0.9058, 0.8634], ["O", 0.5495, 0.6912, 0.5674], ["Ho", 0.2117, 0.2304, 0.7458], ["O", 0.4294, 0.1004, 0.5162], ["O", 0.3789, 0.8703, 0.4824], ["O", 0.6572, 0.1554, 0.9648], ["O", 0.998, 0.8609, 0.9487], ["O", 0.1184, 0.6472, 0.4683], ["O", 0.5536, 0.7587, 0.6964], ["O", 0.952, 0.9493, 0.7483], ["Ho", 0.3273, 0.317, 0.9084], ["Ho", 0.019, 0.7551, 0.5157], ["Ho", 0.0801, 0.7372, 0.8439], ["O", 0.7281, 0.5272, 0.5654], ["Ho", 0.34, 0.5952, 0.8366], ["O", 0.2342, 0.9198, 0.8661], ["O", 0.6581, 0.7814, 0.5013], ["Ho", 0.3301, 0.8092, 0.9073], ["O", 0.6193, 0.7558, 0.78], ["Ho", 0.8718, 0.8291, 0.9041], ["O", 0.5472, 0.229, 0.7017], ["Ho", 0.0616, 0.4574, 0.6011], ["O", 0.8699, 0.4759, 0.7495], ["O", 0.8384, 0.4655, 0.9441], ["O", 0.4931, 0.5325, 0.6275], ["O", 0.0639, 0.3018, 0.6376], ["O", 0.7015, 0.1682, 0.6306], ["Ho", 0.0078, 0.2613, 0.8773], ["O", 0.3706, 0.2179, 0.7764], ["O", 0.1605, 0.8527, 0.5596], ["O", 0.6782, 0.2291, 0.8763], ["O", 0.9315, 0.3444, 0.5692], ["O", 0.5916, 0.5173, 0.7412], ["Ho", 0.5473, 0.0967, 0.8981], ["O", 0.8974, 0.8513, 0.56], ["Ho", 0.2543, 0.9967, 0.5199], ["O", 0.1399, 0.1352, 0.8714], ["O", 0.1275, 0.1112, 0.9662], ["O", 0.9576, 0.6649, 0.8914], ["Ho", 0.8461, 0.0008, 0.5228], ["O", 0.4168, 0.4497, 0.8728], ["Ho", 0.742, 0.7123, 0.5548], ["O", 0.3348, 0.3803, 0.4816], ["O", 0.0846, 0.6199, 0.7232], ["Ho", 0.7166, 0.15, 0.6987], ["O", 0.0921, 0.609, 0.5551], ["Ho", 0.2775, 0.8923, 0.7693], ["O", 0.3229, 0.6318, 0.5298], ["O", 0.7365, 0.9157, 0.9425], ["Ho", 0.5798, 0.3716, 0.8482], ["O", 0.2048, 0.5656, 0.6288], ["O", 0.8636, 0.6429, 0.5071], ["Ho", 0.8672, 0.6901, 0.6579], ["Ho", 0.4868, 0.361, 0.7495], ["O", 0.9157, 0.0291, 0.6458], ["O", 0.9537, 0.4377, 0.8608], ["Ho", 0.7984, 0.5499, 0.8828], ["O", 0.1223, 0.6053, 0.9707], ["Ho", 0.1143, 0.9864, 0.9121], ["O", 0.1338, 0.8993, 0.483], ["O", 0.6363, 0.0036, 0.8451], ["Ho", 0.7365, 0.5866, 0.7715], ["Ho", 0.0346, 0.9382, 0.5992], ["Ho", 0.7273, 0.1363, 0.8166], ["O", 0.9309, 0.6639, 0.8024], ["Ho", 0.4755, 0.6594, 0.745], ["Ho", 0.8951, 0.2163, 0.6219], ["O", 0.8968, 0.8727, 0.4745], ["O", 0.2131, 0.6616, 0.8847], ["O", 0.3603, 0.454, 0.9549], ["O", 0.6778, 0.0491, 0.7566], ["Ho", 0.4899, 0.5528, 0.9236], ["Ho", 0.7444, 0.2986, 0.9321], ["O", 0.9124, 0.1543, 0.828], ["O", 0.2049, 0.1704, 0.4929], ["Ho", 0.1907, 0.508, 0.5097]]}, "definitions": "The barrier for holes is the channel's valence edge less the insulator's, and that for electrons is the insulator's conduction edge less the channel's. By our own rule, the glass's valence edge passes over one filled level for every 20 anions, which in oxides usually puts it 0.2 to 0.7 eV under the highest, and with nitrogen can put it further. Its conduction edge passes over up to as many empty levels that are spread over fewer than ten atoms.", "run_times": ["r²SCAN and HSE06 on the channel's crystal in our DFT code (8 atoms): 28 s on 16 vCPUs (AMD EPYC).", "melt, quench and vibrations of the glass with PET-MAD, 6 runs (95 atoms): 888 to 1,069 s each on 4 vCPUs (Intel Xeon).", "r²SCAN relaxation of the glass in our DFT code, 6 runs (95 atoms): 86 to 418 s each on 16 vCPUs (AMD EPYC).", "levels of the glass in our DFT code, once with HSE06 and twice with dielectric-dependent PBE0, 6 runs (95 atoms): 182 to 625 s each on 16 vCPUs (AMD EPYC, Intel Xeon).", "melt and quench of the insulator on the channel with PET-MAD, 10 runs (235 atoms): 545 to 1,820 s each on 16 vCPUs (AMD EPYC, Intel Xeon).", "r²SCAN relaxation of the stack in our DFT code, 10 runs (235 atoms): 311 to 745 s each on 16 vCPUs (AMD EPYC, Intel Xeon)."]}